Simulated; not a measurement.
{"series": "Core levels of the products of the adsorption of SiHMe3 on the bare nonpolar faces of hexagonal semiconductors", "what_changes": "the compound", "about": "These values are gathered from the members' own records, and the series may have further members that aren't given here. A pair of members is compared in the methods that have both. The methods disagree on it if two put it in opposite orders, each by more than any stated margin, and it's otherwise too close to tell if one is within that margin. Signs are counted likewise. A percentage is null where the mean size is within the margin. Agreement between methods doesn't show that they're right.", "quantities": [{"quantity": "Si 2p3/2 binding energy from the clean face's vacuum level, in eV", "methods_and_checks": ["Plane-wave PAW DFT in VASP 6.6.1, as the difference of total energies with and without a core hole, corrected on a surface for the hole's periodic images. Each functional takes the same structure, which r²SCAN+rVV10 in our DFT code relaxed, mostly from a learned potential's proposal. Each element's binding energies are tied to one measured line, so the functionals' agreement on their size shows little, and it's their changes between members that test them. The runs have a frozen core, and on our test molecules r²SCAN's 2p shifts of Al, Si, P and S were on average 6 to 7% larger than all-electron PySCF's, by up to 0.6 eV, and some metals' were off by as large a share or more. A small shift whose initial- and final-state parts nearly cancel can be off by a larger one. A member with unlike atoms of an element gives the sort that its note names. Unless the quantity names an element, that atom can be of another element from one member to the next, as the one that binds comes first. Outside metals each face has its own zero, its vacuum level, so a change of binding energy between faces includes that of their potentials, and spectra wouldn't show it as it stands. Members can differ in their site and coverage, and their own records have the known errors."], "members": [{"member": "bare AlN(10-10)", "note": "2p3/2 of Si in C2H7Si, bonded to H and 2 C, and to N of the surface; its sort is unchecked against measurements", "r²SCAN": 106.13, "HSE06": 106.17, "PBEsol": 106.08}, {"member": "bare GaN(10-10)", "note": "2p3/2 of Si in C2H7Si, bonded to H and 2 C, and to N of the surface; its sort is unchecked against measurements", "r²SCAN": 106.06, "HSE06": 106.1, "PBEsol": 106.03}], "agreement": {"margin": 0.1, "all methods": {"on_each_member's_sign": {"agree": 2, "disagree": 0}, "on_each_pair's_order": {"agree": 0, "disagree": 0, "too_close_to_tell": 1}}, "HSE06 against r²SCAN": {"on_each_member's_sign": {"agree": 2, "disagree": 0}, "on_each_pair's_order": {"agree": 0, "disagree": 0, "too_close_to_tell": 1}, "mean_difference": 0.04, "mean_absolute_difference_as_percent_of_the_mean_size": 0.0, "mean_absolute_difference_in_changes_between_members_as_percent_of_their_mean_size": null}, "PBEsol against r²SCAN": {"on_each_member's_sign": {"agree": 2, "disagree": 0}, "on_each_pair's_order": {"agree": 0, "disagree": 0, "too_close_to_tell": 1}, "mean_difference": -0.04, "mean_absolute_difference_as_percent_of_the_mean_size": 0.0, "mean_absolute_difference_in_changes_between_members_as_percent_of_their_mean_size": null}}}, {"quantity": "shift from free SiHMe3's Si bonded to H and 3 C, in eV", "methods_and_checks": ["Plane-wave PAW DFT in VASP 6.6.1, as the difference of total energies with and without a core hole, corrected on a surface for the hole's periodic images. Each functional takes the same structure, which r²SCAN+rVV10 in our DFT code relaxed, mostly from a learned potential's proposal. Each element's binding energies are tied to one measured line, so the functionals' agreement on their size shows little, and it's their changes between members that test them. The runs have a frozen core, and on our test molecules r²SCAN's 2p shifts of Al, Si, P and S were on average 6 to 7% larger than all-electron PySCF's, by up to 0.6 eV, and some metals' were off by as large a share or more. A small shift whose initial- and final-state parts nearly cancel can be off by a larger one. A member with unlike atoms of an element gives the sort that its note names. Unless the quantity names an element, that atom can be of another element from one member to the next, as the one that binds comes first. Outside metals each face has its own zero, its vacuum level, so a change of binding energy between faces includes that of their potentials, and spectra wouldn't show it as it stands. Members can differ in their site and coverage, and their own records have the known errors."], "members": [{"member": "bare AlN(10-10)", "note": "2p3/2 of Si in C2H7Si, bonded to H and 2 C, and to N of the surface; counted from free SiHMe3's Si bonded to H and 3 C; its sort is unchecked against measurements", "r²SCAN": 0.16, "HSE06": 0.18, "PBEsol": 0.09}, {"member": "bare GaN(10-10)", "note": "2p3/2 of Si in C2H7Si, bonded to H and 2 C, and to N of the surface; counted from free SiHMe3's Si bonded to H and 3 C; its sort is unchecked against measurements", "r²SCAN": 0.09, "HSE06": 0.12, "PBEsol": 0.03}], "agreement": {"margin": 0.1, "all methods": {"on_each_member's_sign": {"agree": 0, "disagree": 0, "too_close_to_tell": 2}, "on_each_pair's_order": {"agree": 0, "disagree": 0, "too_close_to_tell": 1}}, "HSE06 against r²SCAN": {"on_each_member's_sign": {"agree": 1, "disagree": 0, "too_close_to_tell": 1}, "on_each_pair's_order": {"agree": 0, "disagree": 0, "too_close_to_tell": 1}, "mean_difference": 0.025, "mean_absolute_difference_as_percent_of_the_mean_size": 20.0, "mean_absolute_difference_in_changes_between_members_as_percent_of_their_mean_size": null}, "PBEsol against r²SCAN": {"on_each_member's_sign": {"agree": 0, "disagree": 0, "too_close_to_tell": 2}, "on_each_pair's_order": {"agree": 0, "disagree": 0, "too_close_to_tell": 1}, "mean_difference": -0.065, "mean_absolute_difference_as_percent_of_the_mean_size": 52.0, "mean_absolute_difference_in_changes_between_members_as_percent_of_their_mean_size": null}}}, {"quantity": "C 1s binding energy from the clean face's vacuum level, in eV", "methods_and_checks": ["Plane-wave PAW DFT in VASP 6.6.1, as the difference of total energies with and without a core hole, corrected on a surface for the hole's periodic images. Each functional takes the same structure, which r²SCAN+rVV10 in our DFT code relaxed, mostly from a learned potential's proposal. Each element's binding energies are tied to one measured line, so the functionals' agreement on their size shows little, and it's their changes between members that test them. The runs have a frozen core, and on our test molecules r²SCAN's 2p shifts of Al, Si, P and S were on average 6 to 7% larger than all-electron PySCF's, by up to 0.6 eV, and some metals' were off by as large a share or more. A small shift whose initial- and final-state parts nearly cancel can be off by a larger one. A member with unlike atoms of an element gives the sort that its note names. Unless the quantity names an element, that atom can be of another element from one member to the next, as the one that binds comes first. Outside metals each face has its own zero, its vacuum level, so a change of binding energy between faces includes that of their potentials, and spectra wouldn't show it as it stands. Members can differ in their site and coverage, and their own records have the known errors."], "members": [{"member": "bare AlN(10-10)", "note": "1s of C in CH3, bonded to 3 H, and to Al of the surface; its sort is unchecked against measurements", "r²SCAN": 287.97, "HSE06": 287.97, "PBEsol": 288.08}, {"member": "bare GaN(10-10)", "note": "1s of C in CH3, bonded to 3 H, and to Ga of the surface; its sort is unchecked against measurements", "r²SCAN": 288.53, "HSE06": 288.5, "PBEsol": 288.64}], "agreement": {"margin": 0.1, "all methods": {"on_each_member's_sign": {"agree": 2, "disagree": 0}, "on_each_pair's_order": {"agree": 1, "disagree": 0}}, "HSE06 against r²SCAN": {"on_each_member's_sign": {"agree": 2, "disagree": 0}, "on_each_pair's_order": {"agree": 1, "disagree": 0}, "mean_difference": -0.015, "mean_absolute_difference_as_percent_of_the_mean_size": 0.0, "mean_absolute_difference_in_changes_between_members_as_percent_of_their_mean_size": 5.4}, "PBEsol against r²SCAN": {"on_each_member's_sign": {"agree": 2, "disagree": 0}, "on_each_pair's_order": {"agree": 1, "disagree": 0}, "mean_difference": 0.11, "mean_absolute_difference_as_percent_of_the_mean_size": 0.0, "mean_absolute_difference_in_changes_between_members_as_percent_of_their_mean_size": 0.0}}}, {"quantity": "shift from free SiHMe3's C bonded to 3 H and Si, in eV", "methods_and_checks": ["Plane-wave PAW DFT in VASP 6.6.1, as the difference of total energies with and without a core hole, corrected on a surface for the hole's periodic images. Each functional takes the same structure, which r²SCAN+rVV10 in our DFT code relaxed, mostly from a learned potential's proposal. Each element's binding energies are tied to one measured line, so the functionals' agreement on their size shows little, and it's their changes between members that test them. The runs have a frozen core, and on our test molecules r²SCAN's 2p shifts of Al, Si, P and S were on average 6 to 7% larger than all-electron PySCF's, by up to 0.6 eV, and some metals' were off by as large a share or more. A small shift whose initial- and final-state parts nearly cancel can be off by a larger one. A member with unlike atoms of an element gives the sort that its note names. Unless the quantity names an element, that atom can be of another element from one member to the next, as the one that binds comes first. Outside metals each face has its own zero, its vacuum level, so a change of binding energy between faces includes that of their potentials, and spectra wouldn't show it as it stands. Members can differ in their site and coverage, and their own records have the known errors."], "members": [{"member": "bare AlN(10-10)", "note": "1s of C in CH3, bonded to 3 H, and to Al of the surface; counted from free SiHMe3's C bonded to 3 H and Si; its sort is unchecked against measurements", "r²SCAN": -1.95, "HSE06": -1.96, "PBEsol": -1.9}, {"member": "bare GaN(10-10)", "note": "1s of C in CH3, bonded to 3 H, and to Ga of the surface; counted from free SiHMe3's C bonded to 3 H and Si; its sort is unchecked against measurements", "r²SCAN": -1.39, "HSE06": -1.44, "PBEsol": -1.35}], "agreement": {"margin": 0.1, "all methods": {"on_each_member's_sign": {"agree": 2, "disagree": 0}, "on_each_pair's_order": {"agree": 1, "disagree": 0}}, "HSE06 against r²SCAN": {"on_each_member's_sign": {"agree": 2, "disagree": 0}, "on_each_pair's_order": {"agree": 1, "disagree": 0}, "mean_difference": -0.03, "mean_absolute_difference_as_percent_of_the_mean_size": 1.8, "mean_absolute_difference_in_changes_between_members_as_percent_of_their_mean_size": 7.1}, "PBEsol against r²SCAN": {"on_each_member's_sign": {"agree": 2, "disagree": 0}, "on_each_pair's_order": {"agree": 1, "disagree": 0}, "mean_difference": 0.045, "mean_absolute_difference_as_percent_of_the_mean_size": 2.7, "mean_absolute_difference_in_changes_between_members_as_percent_of_their_mean_size": 1.8}}}, {"quantity": "shift from the substrate's own line, of a surface atom that the species has changed, in eV", "methods_and_checks": ["Plane-wave PAW DFT in VASP 6.6.1, as the difference of total energies with and without a core hole, corrected on a surface for the hole's periodic images. Each functional takes the same structure, which r²SCAN+rVV10 in our DFT code relaxed, mostly from a learned potential's proposal. Each element's binding energies are tied to one measured line, so the functionals' agreement on their size shows little, and it's their changes between members that test them. The runs have a frozen core, and on our test molecules r²SCAN's 2p shifts of Al, Si, P and S were on average 6 to 7% larger than all-electron PySCF's, by up to 0.6 eV, and some metals' were off by as large a share or more. A small shift whose initial- and final-state parts nearly cancel can be off by a larger one. A member with unlike atoms of an element gives the sort that its note names. Unless the quantity names an element, that atom can be of another element from one member to the next, as the one that binds comes first. Outside metals each face has its own zero, its vacuum level, so a change of binding energy between faces includes that of their potentials, and spectra wouldn't show it as it stands. Members can differ in their site and coverage, and their own records have the known errors."], "members": [{"member": "bare AlN(10-10)", "note": "2p3/2 of surface Al bonded to 3 N, and to C of the species; its sort is unchecked against measurements", "r²SCAN": 0.38, "HSE06": 0.4, "PBEsol": 0.36}, {"member": "bare GaN(10-10)", "note": "2p3/2 of surface Ga bonded to 3 N, and to C of the species; its sort is unchecked against measurements", "r²SCAN": 0.3, "HSE06": 0.32, "PBEsol": 0.29}], "agreement": {"margin": 0.1, "all methods": {"on_each_member's_sign": {"agree": 2, "disagree": 0}, "on_each_pair's_order": {"agree": 0, "disagree": 0, "too_close_to_tell": 1}}, "HSE06 against r²SCAN": {"on_each_member's_sign": {"agree": 2, "disagree": 0}, "on_each_pair's_order": {"agree": 0, "disagree": 0, "too_close_to_tell": 1}, "mean_difference": 0.02, "mean_absolute_difference_as_percent_of_the_mean_size": 5.9, "mean_absolute_difference_in_changes_between_members_as_percent_of_their_mean_size": null}, "PBEsol against r²SCAN": {"on_each_member's_sign": {"agree": 2, "disagree": 0}, "on_each_pair's_order": {"agree": 0, "disagree": 0, "too_close_to_tell": 1}, "mean_difference": -0.015, "mean_absolute_difference_as_percent_of_the_mean_size": 4.4, "mean_absolute_difference_in_changes_between_members_as_percent_of_their_mean_size": null}}}]}